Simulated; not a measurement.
{"formula": "CdCN3H6I3", "space_group": "Cc", "property": "spin–orbit splittings at the band edges", "method": {"name": "r²SCAN with spin–orbit coupling", "program": "dft", "known_error": "In our tests on 11 semiconductors with no atom heavier than tellurium, r²SCAN's split-off energies were typically 5% under the measured ones (in Carrier and Wei, arXiv:cond-mat/0403409), while its gaps are usually too narrow, and its spin splittings have had only one test against measurement (Sakano et al., arXiv:1205.3005)."}, "notes": ["The bands, and so the gap, were made self-consistent with spin–orbit coupling, with no atom moved.", "Coordinates of k are in the reciprocal axes of the conventional cell.", "The remaining notes are on the crystal's structure and ground state.", "The gap in r²SCAN+rVV10 is typically 20 to 30% too narrow, by our tests.", "With spin–orbit coupling a gap in r²SCAN+rVV10 is usually too narrow, so it needn't be nearer the real one than the gap without."], "values": {"r²SCAN_gap_without_the_coupling_eV": 3.27, "r²SCAN_gap_with_the_coupling_eV": 3.04, "valence_top_at": "near k = (0.04, 0.04, −0.08)", "conduction_bottom_at": "Γ", "valence_spin_splitting_meV": 34, "valence_spin_splitting_coefficient_α_eV_Å": 0.28, "conduction_spin_splitting_meV": 0, "conduction_spin_splitting_coefficient_α_eV_Å": 0.14}, "structure": {"cell": {"a": 8.247, "b": 16.188, "c": 8.092, "beta": 106.2}, "sites": [["Cd", "4a", 0, 0.0463, 0], ["C", "4a", 0.0376, 0.3182, 0.5825], ["N", "4a", 0.0177, 0.355, 0.431], ["N", "4a", 0.0175, 0.3611, 0.7153], ["N", "4a", 0.082, 0.2391, 0.6022], ["H", "4a", 0.0162, 0.331, 0.8244], ["H", "4a", 0.0224, 0.3215, 0.327], ["H", "4a", 0.0939, 0.2109, 0.7161], ["H", "4a", 0.11, 0.2065, 0.5075], ["H", "4a", 0.4624, 0.0825, 0.1946], ["H", "4a", 0.4701, 0.0871, 0.9118], ["I", "4a", 0.0559, 0.2121, 0.0782], ["I", "4a", 0.2828, 0.0477, 0.5056], ["I", "4a", 0.295, 0.4504, 0.1498]], "relaxed_in": "r²SCAN+rVV10", "starting_structure": "a calculated one from the Materials Project"}, "ground_state": {"method": "r²SCAN+rVV10", "program": "dft", "energy_above_hull_meV_per_atom": 14, "magnetic_order": "none"}, "notes_on_the_results": {"notes": ["Without the coupling, neither edge is a threefold level that lies clear of the other bands, so no split-off energy is given.", "Spins at the valence edge: the band's two branches lie 34 meV apart. The edge lies 0.068 Å⁻¹ from Γ, where time reversal makes them meet, and 7.3 meV higher than the band there. Near Γ they part by 2αk, with a linear coefficient α of 0.28 eV Å roughly along [1 0 −2] and next to nothing across it. The spins keep mostly to one axis, along [0 1 0]. Their component along it makes up 100% of their squared length, with each direction of k weighted by its splitting squared. Rashba's pattern makes up 47% of the spins' squared length, with the same weights.", "Spins at the conduction edge: the band's two branches lie within 1 meV of each other. Near Γ they part by 2αk, with a linear coefficient α of 0.14 eV Å along [1 0 −3], under 0.05 along [0 1 0], and next to nothing at right angles to both. The spins keep mostly to one axis, along [0 1 0]. Their component along it makes up 91% of their squared length, with each direction of k weighted by its splitting squared. Rashba's pattern makes up 40% of the spins' squared length, with the same weights."]}, "run_times": {"this_property": ["r²SCAN single point (28 atoms, 3×3×3 k-mesh): 30 s on 4 vCPUs (AMD EPYC).", "r²SCAN single point (28 atoms, 80 k-points): 19 s on 16 vCPUs (AMD EPYC).", "r²SCAN single point with band energies, 2 runs (28 atoms, 3×3×3 k-mesh): 18 s (bands at 30 k-points) and 29 s (bands at 75 k-points) on 16 vCPUs (AMD EPYC).", "r²SCAN+SOC single point with band energies (28 atoms, 3×3×3 k-mesh, with a search for the band edges over many further k-points): 3.0 min on 16 vCPUs (AMD EPYC).", "Together these used 68 vCPU-minutes."]}}